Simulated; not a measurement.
{"material": "amorphous SiO₂/largely crystalline HfO₂ with an oxide layer of 75% Eu and 25% Rb", "family": "dipole layers between amorphous silica and largely crystalline hafnia", "design": {"dopant": "Rb", "codopant": "Eu", "share": 75}, "added_cations_1e14_per_cm2": {"Eu": 5.44, "Rb": 1.81}, "method": "Learned potentials made this structure. NEP89 quenched the two films, and PET-MAD relaxed them, and then, with every mass set to 25 u, melted the middle of the stack at 5000 K, held it at 3200 K for 4.5 ps, cooled it to 1400 K in 9 ps and then to 100 K, and relaxed it. r²SCAN in VASP at 420 eV (PAW, Γ point, dipole correction) then relaxed it for up to 12 steps, towards 0.12 eV/Å. Atoms tagged 0 stayed where the potentials put them, and those tagged 2 moved as one body. A threshold shift is the vacuum step of a blank, which is the same stack with a layer of HfO₂, less this stack's. The learned potential is poor for open 4f shells, so it melted Y in place of Eu, and only the DFT relaxation tells the two apart. There Eu is trivalent, with its 4f electrons held in the core, so their levels are left out of the gap. Our DFT code has no PAW file of Eu, Gd or Yb with 4f in the core, so VASP calculated these cells. The undoped ones are our DFT code's.", "check_against_measurements": "This method missed its check: for six elements, differences between mean shifts were 0.32 V off, where 0.25 was allowed and predicting no change gives 0.44. That supports a large change's direction, and not its size. The other quantities are unchecked. No measured shift was compared for Eu. No measured shift was compared for Rb.", "limits": "There is no silicon channel, gate metal or fixed charge, and the layer was put at the interface by hand. The potentials have no explicit long-range electrostatics. PET-MAD's energies favour large dipoles more than r²SCAN's do, so it probably exaggerates differences between layers. The slab's free faces can set its gap. The melt's height is fixed by an assumed volume for each oxide, which the added thickness mostly repeats.", "note": "This is one small glass. Its step scatters from glass to glass by 0.6 to 1.2 V, depending on the layer, so only the mean of many is a prediction. A state's shares are of its weight inside VASP's PAW spheres, and another division would give other shares.", "zero_of_the_shifts": "The blank only adds HfO₂ to HfO₂, which should shift nothing, yet its vacuum step lies 0.26 ± 0.05 V from that of the stack with no layer, for an unknown cause. So the zero of these shifts is unsure by about that much, and those from the blank were mostly more negative than the measured ones.", "threshold_shift_of_all_cells_V": {"mean": -0.809, "standard_error": 0.083, "cells": 127, "mean_from_the_stack_with_no_layer": -0.547}, "r2SCAN": {"vacuum_step_hafnia_less_silica_eV": -0.486, "slab_gap_eV": 4.252, "highest_filled_state_shares": {"O": 0.89, "Si": 0.0, "Hf": 0.03, "Eu": 0.06, "Rb": 0.01}, "lowest_empty_state_shares": {"O": 0.14, "Si": 0.0, "Hf": 0.86, "Eu": 0.0, "Rb": 0.0}, "threshold_shift_V": -0.91, "largest_force_left_eV_per_angstrom": 0.517, "dopants": {"Eu": {"effective_coordination_number": 4.81, "oxygen_bond_angstrom": 2.266, "share_of_its_oxygens_on_Si": 0.5, "share_of_its_oxygens_on_Hf": 0.62}, "Rb": {"effective_coordination_number": 7.2, "oxygen_bond_angstrom": 2.938, "share_of_its_oxygens_on_Si": 0.73, "share_of_its_oxygens_on_Hf": 0.4}}, "Si_O_Si_bridges": 41, "oxygens_on_one_Si": 15, "O_O_bonds": 0}, "structure_from_the_learned_potentials": {"cell_angstrom": [10.5, 10.5, 29.0], "elements": "O O Si O Si O O O O O Si Si O O O O O O O Si O O Si O O O O O Si O O O O Si O Si O Si O O Si O O O Si O O O Si O Si Si Si Si Si O O O O O O O O O Si Si Si Si O Si O Si O O O Hf O O O O O O O Hf Hf O O O O O Hf Hf O O O O O O Hf Hf O O Hf O Hf O O Hf Hf O Hf Hf O O Hf O Hf O O Hf O O O O O O Hf O Hf O O Hf O O O Hf O Hf Hf O O Hf Hf O O O Eu O O O Eu O Eu Rb O O Eu Eu O Eu O Rb", "tags": "111011001000011111000100110010101011101010011011010000000011000001111111212212121112222111212211112111111221122112221222212122221122111211222112111111111111111111", "positions_angstrom": [[4.007, 2.304, 16.332], [10.116, 4.297, 9.315], [1.205, 0.678, 9.189], [2.556, 7.418, 8.696], [9.11, 4.9, 16.242], [4.954, 10.317, 14.408], [2.048, 0.667, 7.869], [3.734, 3.728, 5.936], [1.384, 9.679, 9.707], [0.396, 8.59, 7.652], [4.088, 7.032, 8.346], [5.14, 9.681, 6.817], [4.251, 5.845, 7.258], [1.017, 1.538, 12.828], [3.608, 0.852, 12.319], [0.338, 7.18, 13.052], [0.516, 7.494, 10.309], [9.773, 9.287, 11.906], [7.866, 5.01, 7.547], [4.957, 4.532, 6.62], [5.914, 10.472, 8.018], [8.056, 0.098, 9.504], [1.022, 4.642, 8.509], [4.654, 8.32, 7.556], [9.22, 2.321, 10.697], [6.444, 8.743, 10.127], [7.579, 8.41, 7.847], [7.849, 2.363, 8.286], [9.787, 3.923, 10.868], [9.134, 9.117, 5.775], [2.912, 5.757, 12.214], [1.551, 3.405, 7.598], [6.919, 4.226, 9.914], [1.189, 8.236, 9.0], [7.293, 1.079, 12.477], [0.512, 8.232, 11.841], [4.81, 8.084, 12.033], [7.139, 3.821, 8.366], [0.614, 4.219, 11.724], [9.204, 5.132, 5.404], [2.19, 4.632, 11.366], [6.347, 9.361, 5.741], [3.873, 10.435, 6.144], [2.116, 4.873, 9.706], [8.431, 2.165, 15.585], [7.524, 7.031, 5.66], [6.054, 4.062, 12.545], [8.613, 4.668, 11.705], [2.306, 0.413, 6.286], [1.788, 1.629, 10.323], [7.704, 5.474, 5.998], [7.001, 9.549, 8.842], [0.225, 5.644, 5.791], [2.143, 3.384, 6.056], [7.676, 8.526, 6.222], [5.615, 3.677, 7.837], [6.231, 4.824, 5.592], [2.024, 1.841, 5.552], [4.88, 6.689, 9.69], [10.237, 1.128, 8.675], [0.423, 7.21, 5.335], [0.58, 5.734, 7.385], [1.295, 9.807, 5.62], [1.266, 4.502, 5.227], [0.193, 8.676, 6.06], [5.697, 7.504, 10.814], [6.991, 4.746, 11.444], [8.806, 1.509, 9.278], [6.63, 6.374, 11.534], [9.07, 10.194, 16.315], [2.953, 3.248, 11.86], [2.289, 1.743, 11.879], [9.1, 6.694, 21.939], [3.553, 2.769, 19.507], [7.35, 9.447, 23.712], [5.603, 8.158, 23.332], [3.936, 0.131, 20.106], [2.105, 4.174, 21.749], [1.827, 7.409, 17.115], [3.854, 1.764, 23.771], [7.946, 2.69, 19.551], [3.199, 8.026, 14.449], [0.346, 5.382, 20.096], [9.106, 2.915, 23.337], [0.352, 0.33, 22.238], [5.608, 4.166, 21.752], [0.356, 1.764, 23.766], [5.348, 7.852, 17.59], [2.245, 0.277, 18.061], [7.52, 5.168, 16.288], [9.101, 8.159, 23.331], [9.2, 1.215, 19.138], [3.848, 9.448, 23.707], [7.352, 7.006, 23.759], [5.725, 2.589, 18.218], [1.891, 9.056, 12.227], [3.828, 5.27, 20.092], [5.329, 5.063, 17.955], [7.352, 5.575, 22.232], [5.692, 9.119, 15.868], [7.783, 0.094, 20.053], [0.193, 0.082, 20.14], [5.338, 9.165, 19.434], [7.072, 8.129, 19.67], [2.011, 9.54, 19.574], [3.849, 7.008, 23.758], [3.852, 4.204, 23.704], [1.881, 3.85, 19.699], [3.972, 1.313, 18.073], [0.348, 9.45, 23.703], [3.85, 5.577, 22.232], [9.037, 8.772, 19.671], [7.226, 5.226, 19.973], [7.356, 1.762, 23.773], [3.853, 0.33, 22.244], [0.354, 4.205, 23.7], [3.648, 9.36, 13.037], [5.606, 9.417, 21.754], [2.103, 6.697, 21.934], [5.606, 2.912, 23.339], [2.105, 1.444, 21.95], [3.582, 8.162, 19.497], [5.602, 6.691, 21.942], [8.8, 1.431, 17.032], [2.1, 9.42, 21.748], [9.104, 4.169, 21.749], [2.105, 2.916, 23.335], [5.605, 1.441, 21.957], [5.503, 3.642, 16.402], [9.576, 4.612, 17.787], [9.103, 1.445, 21.953], [7.354, 0.327, 22.245], [0.592, 8.06, 19.476], [10.175, 6.09, 15.925], [5.882, 7.514, 14.832], [2.101, 8.161, 23.328], [0.144, 2.769, 19.544], [5.395, 3.934, 19.651], [0.351, 5.579, 22.227], [7.357, 4.203, 23.707], [9.096, 9.42, 21.752], [9.057, 4.254, 19.693], [0.413, 6.447, 18.121], [0.353, 7.009, 23.754], [7.6, 9.534, 16.038], [6.861, 2.485, 15.301], [3.603, 6.495, 18.058], [4.389, 4.821, 15.3], [5.268, 10.318, 17.752], [9.307, 9.875, 17.995], [4.55, 6.186, 13.672], [1.923, 4.937, 18.062], [7.016, 6.551, 18.038], [8.25, 7.536, 13.614], [9.339, 3.509, 15.389], [9.008, 0.88, 14.79], [9.412, 0.732, 12.58], [5.658, 1.826, 13.278], [9.039, 7.114, 18.425], [1.056, 7.78, 15.02], [10.263, 9.359, 15.633], [1.783, 3.373, 14.984]]}, "structure_after_r2SCAN": {"cell_angstrom": [10.5, 10.5, 29.0], "elements": "O O Si O Si O O O O O Si Si O O O O O O O Si O O Si O O O O O Si O O O O Si O Si O Si O O Si O O O Si O O O Si O Si Si Si Si Si O O O O O O O O O Si Si Si Si O Si O Si O O O Hf O O O O O O O Hf Hf O O O O O Hf Hf O O O O O O Hf Hf O O Hf O Hf O O Hf Hf O Hf Hf O O Hf O Hf O O Hf O O O O O O Hf O Hf O O Hf O O O Hf O Hf Hf O O Hf Hf O O O Eu O O O Eu O Eu Rb O O Eu Eu O Eu O Rb", "tags": "111011001000011111000100110010101011101010011011010000000011000001111111212212121112222111212211112111111221122112221222212122221122111211222112111111111111111111", "positions_angstrom": [[3.356, 1.979, 16.069], [10.116, 4.303, 9.308], [1.135, 0.657, 9.138], [2.556, 7.418, 8.696], [8.589, 4.61, 15.82], [4.87, 10.23, 14.001], [2.048, 0.667, 7.869], [3.734, 3.728, 5.936], [1.367, 9.68, 9.734], [0.396, 8.59, 7.652], [4.088, 7.032, 8.346], [5.14, 9.681, 6.817], [4.251, 5.845, 7.258], [0.864, 1.431, 12.743], [3.368, 0.651, 12.01], [-0.013, 6.908, 12.898], [0.446, 7.43, 10.213], [9.537, 9.108, 11.773], [7.866, 5.01, 7.547], [4.957, 4.532, 6.62], [5.914, 10.472, 8.018], [8.06, 0.076, 9.508], [1.022, 4.642, 8.509], [4.654, 8.32, 7.556], [9.255, 2.288, 10.62], [6.388, 8.766, 10.12], [7.579, 8.41, 7.847], [7.849, 2.363, 8.286], [9.794, 3.872, 10.847], [9.134, 9.117, 5.775], [2.864, 5.717, 12.177], [1.551, 3.405, 7.598], [6.929, 4.24, 9.894], [1.189, 8.236, 9.0], [7.134, 1.208, 12.089], [0.245, 8.026, 11.774], [4.712, 7.979, 11.987], [7.139, 3.821, 8.366], [0.616, 4.139, 11.714], [9.204, 5.132, 5.404], [2.176, 4.562, 11.348], [6.347, 9.361, 5.741], [3.873, 10.435, 6.144], [2.125, 4.841, 9.702], [7.89, 1.884, 15.354], [7.524, 7.031, 5.66], [5.998, 4.132, 12.451], [8.619, 4.593, 11.704], [2.306, 0.413, 6.286], [1.592, 1.713, 10.233], [7.704, 5.474, 5.998], [7.001, 9.549, 8.842], [0.225, 5.644, 5.791], [2.143, 3.384, 6.056], [7.676, 8.526, 6.222], [5.615, 3.677, 7.837], [6.231, 4.824, 5.592], [2.024, 1.841, 5.552], [4.902, 6.656, 9.664], [10.18, 1.044, 8.55], [0.423, 7.21, 5.335], [0.58, 5.734, 7.385], [1.295, 9.807, 5.62], [1.266, 4.502, 5.227], [0.193, 8.676, 6.06], [5.685, 7.496, 10.795], [7.03, 4.767, 11.403], [8.799, 1.48, 9.234], [6.689, 6.396, 11.478], [8.434, 9.913, 16.111], [2.914, 3.142, 11.843], [2.113, 1.685, 11.784], [8.425, 6.401, 21.58], [2.837, 2.533, 19.134], [6.676, 9.154, 23.354], [4.928, 7.865, 22.974], [3.276, -0.108, 19.758], [1.43, 3.881, 21.39], [1.222, 7.173, 16.856], [3.18, 1.471, 23.413], [7.268, 2.444, 19.248], [3.126, 8.431, 14.664], [-0.349, 5.106, 19.738], [8.432, 2.622, 22.978], [-0.323, 0.037, 21.88], [4.934, 3.873, 21.394], [-0.319, 1.471, 23.407], [4.584, 7.705, 17.358], [1.615, -0.105, 17.695], [7.014, 4.892, 15.64], [8.426, 7.866, 22.972], [8.525, 0.954, 18.908], [3.173, 9.155, 23.348], [6.677, 6.713, 23.401], [5.061, 2.28, 17.976], [1.594, 8.793, 12.379], [3.214, 4.977, 19.764], [4.805, 4.789, 17.57], [6.677, 5.282, 21.874], [4.954, 8.977, 15.655], [7.08, -0.199, 19.74], [-0.435, -0.18, 19.82], [4.7, 8.898, 19.128], [6.407, 7.844, 19.24], [1.324, 9.208, 19.243], [3.175, 6.715, 23.4], [3.178, 3.91, 23.346], [1.162, 3.553, 19.355], [3.268, 1.017, 17.845], [-0.327, 9.156, 23.345], [3.176, 5.284, 21.874], [8.337, 8.456, 19.342], [6.558, 4.963, 19.674], [6.682, 1.469, 23.415], [3.178, 0.037, 21.886], [-0.321, 3.912, 23.342], [3.464, 9.279, 12.871], [4.931, 9.124, 21.396], [1.428, 6.404, 21.576], [4.932, 2.619, 22.981], [1.43, 1.151, 21.592], [2.928, 7.907, 19.295], [4.927, 6.397, 21.584], [8.204, 1.188, 16.808], [1.425, 9.127, 21.39], [8.43, 3.876, 21.391], [1.43, 2.623, 22.976], [4.931, 1.148, 21.599], [4.891, 3.219, 16.17], [8.846, 4.349, 17.421], [8.428, 1.152, 21.594], [6.679, 0.034, 21.887], [-0.086, 7.764, 19.145], [9.683, 5.793, 15.602], [5.563, 7.199, 15.009], [1.426, 7.867, 22.97], [-0.548, 2.505, 19.198], [4.821, 3.715, 19.319], [-0.323, 5.286, 21.868], [6.682, 3.91, 23.349], [8.422, 9.127, 21.394], [8.339, 4.033, 19.333], [-0.253, 6.169, 17.759], [-0.322, 6.716, 23.396], [6.958, 9.253, 15.917], [6.325, 2.22, 15.07], [2.982, 6.207, 17.848], [3.97, 4.409, 14.91], [4.648, 10.111, 17.44], [8.701, 9.63, 17.762], [4.69, 5.795, 13.493], [1.226, 4.648, 17.723], [6.392, 6.451, 17.204], [7.97, 7.58, 13.726], [8.87, 3.158, 15.054], [8.386, 0.55, 14.58], [9.203, 0.606, 12.462], [5.375, 1.774, 12.901], [8.389, 6.855, 18.053], [0.82, 7.843, 14.782], [9.667, 9.109, 15.417], [1.292, 3.464, 14.794]]}, "run_times": ["melt and quench of 2 cells with the learned potential PET-MAD, 64 runs (162 atoms): 2,958 to 5,435 s each on 4 vCPUs (AMD EPYC, Intel Xeon).", "r²SCAN relaxation in VASP, 127 runs (162 atoms): 1,085 to 6,194 s each on 16 vCPUs (AMD EPYC, Intel Xeon).", "HSE06 single point in VASP, 4 runs (162 atoms): 1,265 to 1,934 s each on 16 vCPUs (AMD EPYC, Intel Xeon)."]}